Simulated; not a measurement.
{"material": "amorphous Lu₀.₈Si₀.₂O₁.₆ on 4H-SiC", "family": "amorphous insulators on GaN and silicon carbide", "design": {"channel": "4H-SiC", "host": "Lu", "guest": "Si", "share": 0.2, "nitrogen": 0}, "what": "one periodic stack of amorphous Lu₀.₈Si₀.₂O₁.₆ and 4H-SiC(0001), with two interfaces", "formula": "Lu28C120H24O68Si127", "method": "Quenched from the melt with the learned potential PET-MAD, and partly relaxed in r²SCAN with the channel's inner planes held. The barriers use this stack's line-up, HSE06 edges for the channel, and dielectric-dependent PBE0 edges for the vibrating glass. The channel is two mirrored halves, whose backs are capped with hydrogen and face each other across a gap.", "check_against_measurements": {"summary": "Barriers for holes were compared with 18 photoemission values from three groups, mostly of simple oxides on GaN. A change of insulator within one group's values was 0.63 eV off, against 1.03 eV for predicting no change, but among the metal oxides alone it was hardly better than predicting no change. Barriers for electrons failed the same check (1.6 eV off, no better than no change), and oxynitrides, the interface's own dipole and the other properties are unchecked.", "properties": {"barrier for holes": {"bar": "missed, with an error in a change of 0.63 eV, where 0.5 was allowed and predicting no change gives 1.03", "least_change_taken_as_resolved": "0.65 eV"}}, "failed": {"barrier for electrons": "an error in a change of 1.63 eV, against a bar of 0.50 and 1.60 for predicting no change"}}, "known_limit": "Against 12 measured cases on GaN and SiC, ten of this method's conduction edges were within about 0.8 eV, as often high as low. MgO's was about 3 eV too low, and that of an oxide of Al and Ti 1.5 eV too high. So a change in the barrier for electrons between insulators was no better than predicting none.", "caveats": ["By our own rule, a cell is partly crystallised if its cations' strongest Bragg peak is over half a perfect crystal's. Glassy ones have 0.15 to 0.4 of it, and some lie between.", "The hybrid's gaps of these glasses can miss those of real films by about 2 eV either way. Silica's is 9.9 eV against a measured 8.9 (Afanas'ev and Stesmans, 2000), and MgO's barriers on GaN are 2.3 eV for holes and 0.1 for electrons, against a measured 1.2 and 2.8 (Supardan and colleagues, 2019)."], "quench_ps": 13.8, "partly_crystallised": false, "strongest_bragg_peak_of_the_cations": 0.273, "barriers_ev": {"electrons": -0.132, "holes": 3.086}, "r2scan_gap_at_one_k_point_ev": 2.274, "largest_force_left_ev_angstrom": 0.083, "structure_from_learned_potential": {"lattice_angstrom": [[9.228, 5.328, 0.0], [-9.228, 5.328, 0.0], [0.0, 0.0, 43.813]], "sites_fractional": [["Si", 0.008, 0.5029, 0.6253], ["Si", 0.1683, 0.8342, 0.6256], ["Si", 0.0028, 0.0026, 0.6279], ["Si", 0.1728, 0.3394, 0.6263], ["Si", 0.3369, 0.6705, 0.6244], ["Si", 0.3338, 0.1691, 0.6266], ["Si", 0.5037, 0.5019, 0.6249], ["Si", 0.6678, 0.8362, 0.6256], ["Si", 0.5019, 0.0079, 0.626], ["Si", 0.6716, 0.3379, 0.626], ["Si", 0.8385, 0.6722, 0.625], ["Si", 0.8387, 0.1711, 0.6284], ["C", 0.1705, 0.6701, 0.6105], ["C", 0.3338, 0.0031, 0.6116], ["C", 0.1683, 0.1698, 0.6121], ["C", 0.338, 0.5039, 0.6108], ["C", 0.5031, 0.8393, 0.6113], ["C", 0.5025, 0.3339, 0.6117], ["C", 0.6697, 0.6699, 0.6112], ["C", 0.8359, 0.0028, 0.6129], ["C", 0.6718, 0.1714, 0.6123], ["C", 0.8384, 0.5036, 0.6118], ["C", 0.0036, 0.8376, 0.6112], ["C", 0.0038, 0.3349, 0.6117], ["Si", 0.1671, 0.6673, 0.5678], ["Si", 0.3331, 0.0005, 0.5683], ["Si", 0.1666, 0.1669, 0.5687], ["Si", 0.3338, 0.5004, 0.5679], ["Si", 0.5006, 0.8346, 0.5682], ["Si", 0.5002, 0.3329, 0.5683], ["Si", 0.6671, 0.6674, 0.568], ["Si", 0.834, 0.0008, 0.5689], ["Si", 0.6678, 0.1675, 0.5687], ["Si", 0.8341, 0.5004, 0.5683], ["Si", 0.0007, 0.8345, 0.5682], ["Si", 0.0004, 0.333, 0.5685], ["C", 0.1667, 0.5, 0.5538], ["C", 0.3333, 0.8333, 0.5538], ["C", 0.1667, 1.0, 0.5538], ["C", 0.3333, 0.3333, 0.5538], ["C", 0.5, 0.6667, 0.5538], ["C", 0.5, 0.1667, 0.5538], ["C", 0.6667, 0.5, 0.5538], ["C", 0.8333, 0.8333, 0.5538], ["C", 0.6667, 1.0, 0.5538], ["C", 0.8333, 0.3333, 0.5538], ["C", 0.0, 0.6667, 0.5538], ["C", 0.0, 0.1667, 0.5538], ["Si", 0.1667, 0.5, 0.5105], ["Si", 0.3333, 0.8333, 0.5105], ["Si", 0.1667, 1.0, 0.5105], ["Si", 0.3333, 0.3333, 0.5105], ["Si", 0.5, 0.6667, 0.5105], ["Si", 0.5, 0.1667, 0.5105], ["Si", 0.6667, 0.5, 0.5105], ["Si", 0.8333, 0.8333, 0.5105], ["Si", 0.6667, 1.0, 0.5105], ["Si", 0.8333, 0.3333, 0.5105], ["Si", 0.0, 0.6667, 0.5105], ["Si", 0.0, 0.1667, 0.5105], ["C", 0.1667, 0.6667, 0.4962], ["C", 0.3333, 0.0, 0.4962], ["C", 0.1667, 0.1667, 0.4962], ["C", 0.3333, 0.5, 0.4962], ["C", 0.5, 0.8333, 0.4962], ["C", 0.5, 0.3333, 0.4962], ["C", 0.6667, 0.6667, 0.4962], ["C", 0.8333, 0.0, 0.4962], ["C", 0.6667, 0.1667, 0.4962], ["C", 0.8333, 0.5, 0.4962], ["C", 0.0, 0.8333, 0.4962], ["C", 0.0, 0.3333, 0.4962], ["Si", 0.1667, 0.6667, 0.4531], ["Si", 0.3333, 0.0, 0.4531], ["Si", 0.1667, 0.1667, 0.4531], ["Si", 0.3333, 0.5, 0.4531], ["Si", 0.5, 0.8333, 0.4531], ["Si", 0.5, 0.3333, 0.4531], ["Si", 0.6667, 0.6667, 0.4531], ["Si", 0.8333, 0.0, 0.4531], ["Si", 0.6667, 0.1667, 0.4531], ["Si", 0.8333, 0.5, 0.4531], ["Si", 0.0, 0.8333, 0.4531], ["Si", 0.0, 0.3333, 0.4531], ["C", 1.0, 0.5, 0.4388], ["C", 0.1667, 0.8333, 0.4388], ["C", 0.0, 0.0, 0.4388], ["C", 0.1667, 0.3333, 0.4388], ["C", 0.3333, 0.6667, 0.4388], ["C", 0.3333, 0.1667, 0.4388], ["C", 0.5, 0.5, 0.4388], ["C", 0.6667, 0.8333, 0.4388], ["C", 0.5, 1.0, 0.4388], ["C", 0.6667, 0.3333, 0.4388], ["C", 0.8333, 0.6667, 0.4388], ["C", 0.8333, 0.1667, 0.4388], ["Si", 1.0, 0.5, 0.3956], ["Si", 0.1667, 0.8333, 0.3956], ["Si", 0.0, 0.0, 0.3956], ["Si", 0.1667, 0.3333, 0.3956], ["Si", 0.3333, 0.6667, 0.3956], ["Si", 0.3333, 0.1667, 0.3956], ["Si", 0.5, 0.5, 0.3956], ["Si", 0.6667, 0.8333, 0.3956], ["Si", 0.5, 1.0, 0.3956], ["Si", 0.6667, 0.3333, 0.3956], ["Si", 0.8333, 0.6667, 0.3956], ["Si", 0.8333, 0.1667, 0.3956], ["C", 0.1667, 0.6667, 0.3812], ["C", 0.3333, 0.0, 0.3812], ["C", 0.1667, 0.1667, 0.3812], ["C", 0.3333, 0.5, 0.3812], ["C", 0.5, 0.8333, 0.3812], ["C", 0.5, 0.3333, 0.3812], ["C", 0.6667, 0.6667, 0.3812], ["C", 0.8333, 0.0, 0.3812], ["C", 0.6667, 0.1667, 0.3812], ["C", 0.8333, 0.5, 0.3812], ["C", 0.0, 0.8333, 0.3812], ["C", 0.0, 0.3333, 0.3812], ["H", 0.1667, 0.6667, 0.3568], ["H", 0.3333, 0.0, 0.3568], ["H", 0.1667, 0.1667, 0.3568], ["H", 0.3333, 0.5, 0.3568], ["H", 0.5, 0.8333, 0.3568], ["H", 0.5, 0.3333, 0.3568], ["H", 0.6667, 0.6667, 0.3568], ["H", 0.8333, 0.0, 0.3568], ["H", 0.6667, 0.1667, 0.3568], ["H", 0.8333, 0.5, 0.3568], ["H", 0.0, 0.8333, 0.3568], ["H", 0.0, 0.3333, 0.3568], ["Si", 0.995, 0.4941, 0.9987], ["Si", 0.1638, 0.8317, 0.9993], ["Si", 0.9993, 0.0053, 0.9993], ["Si", 0.1711, 0.336, 0.0011], ["Si", 0.3273, 0.6651, 0.0008], ["Si", 0.3289, 0.1651, 0.0008], ["Si", 0.499, 0.5033, 0.0002], ["Si", 0.6588, 0.8316, 0.9997], ["Si", 0.495, 0.9975, 0.9989], ["Si", 0.6602, 0.3326, 0.9985], ["Si", 0.8317, 0.6758, 0.996], ["Si", 0.832, 0.1681, 0.003], ["C", 0.1603, 0.6641, 0.014], ["C", 0.3303, 0.9984, 0.0139], ["C", 0.1645, 0.1664, 0.0151], ["C", 0.3343, 0.5032, 0.0152], ["C", 0.4949, 0.8329, 0.0143], ["C", 0.4963, 0.3339, 0.0139], ["C", 0.6656, 0.6687, 0.0138], ["C", 0.8297, 0.9978, 0.0141], ["C", 0.662, 0.1668, 0.0141], ["C", 0.8296, 0.5024, 0.0112], ["C", 0.9992, 0.8369, 0.0129], ["C", 0.001, 0.3339, 0.0152], ["Si", 0.1652, 0.6661, 0.0572], ["Si", 0.3328, 0.9994, 0.0572], ["Si", 0.166, 0.1661, 0.0578], ["Si", 0.3338, 0.5008, 0.0578], ["Si", 0.4992, 0.8333, 0.0574], ["Si", 0.4997, 0.3336, 0.0573], ["Si", 0.6669, 0.667, 0.057], ["Si", 0.8328, 0.9989, 0.0575], ["Si", 0.6653, 0.1668, 0.0573], ["Si", 0.8326, 0.5009, 0.0561], ["Si", 0.9997, 0.8338, 0.0567], ["Si", 0.0006, 0.3341, 0.0578], ["C", 0.1667, 0.5, 0.0717], ["C", 0.3333, 0.8333, 0.0717], ["C", 0.1667, 1.0, 0.0717], ["C", 0.3333, 0.3333, 0.0717], ["C", 0.5, 0.6667, 0.0717], ["C", 0.5, 0.1667, 0.0717], ["C", 0.6667, 0.5, 0.0717], ["C", 0.8333, 0.8333, 0.0717], ["C", 0.6667, 1.0, 0.0717], ["C", 0.8333, 0.3333, 0.0717], ["C", 0.0, 0.6667, 0.0717], ["C", 0.0, 0.1667, 0.0717], ["Si", 0.1667, 0.5, 0.1149], ["Si", 0.3333, 0.8333, 0.1149], ["Si", 0.1667, 1.0, 0.1149], ["Si", 0.3333, 0.3333, 0.1149], ["Si", 0.5, 0.6667, 0.1149], ["Si", 0.5, 0.1667, 0.1149], ["Si", 0.6667, 0.5, 0.1149], ["Si", 0.8333, 0.8333, 0.1149], ["Si", 0.6667, 1.0, 0.1149], ["Si", 0.8333, 0.3333, 0.1149], ["Si", 0.0, 0.6667, 0.1149], ["Si", 0.0, 0.1667, 0.1149], ["C", 0.1667, 0.6667, 0.1293], ["C", 0.3333, 0.0, 0.1293], ["C", 0.1667, 0.1667, 0.1293], ["C", 0.3333, 0.5, 0.1293], ["C", 0.5, 0.8333, 0.1293], ["C", 0.5, 0.3333, 0.1293], ["C", 0.6667, 0.6667, 0.1293], ["C", 0.8333, 0.0, 0.1293], ["C", 0.6667, 0.1667, 0.1293], ["C", 0.8333, 0.5, 0.1293], ["C", 0.0, 0.8333, 0.1293], ["C", 0.0, 0.3333, 0.1293], ["Si", 0.1667, 0.6667, 0.1724], ["Si", 0.3333, 0.0, 0.1724], ["Si", 0.1667, 0.1667, 0.1724], ["Si", 0.3333, 0.5, 0.1724], ["Si", 0.5, 0.8333, 0.1724], ["Si", 0.5, 0.3333, 0.1724], ["Si", 0.6667, 0.6667, 0.1724], ["Si", 0.8333, 0.0, 0.1724], ["Si", 0.6667, 0.1667, 0.1724], ["Si", 0.8333, 0.5, 0.1724], ["Si", 0.0, 0.8333, 0.1724], ["Si", 0.0, 0.3333, 0.1724], ["C", 1.0, 0.5, 0.1867], ["C", 0.1667, 0.8333, 0.1867], ["C", 0.0, 0.0, 0.1867], ["C", 0.1667, 0.3333, 0.1867], ["C", 0.3333, 0.6667, 0.1867], ["C", 0.3333, 0.1667, 0.1867], ["C", 0.5, 0.5, 0.1867], ["C", 0.6667, 0.8333, 0.1867], ["C", 0.5, 1.0, 0.1867], ["C", 0.6667, 0.3333, 0.1867], ["C", 0.8333, 0.6667, 0.1867], ["C", 0.8333, 0.1667, 0.1867], ["Si", 1.0, 0.5, 0.2299], ["Si", 0.1667, 0.8333, 0.2299], ["Si", 0.0, 0.0, 0.2299], ["Si", 0.1667, 0.3333, 0.2299], ["Si", 0.3333, 0.6667, 0.2299], ["Si", 0.3333, 0.1667, 0.2299], ["Si", 0.5, 0.5, 0.2299], ["Si", 0.6667, 0.8333, 0.2299], ["Si", 0.5, 1.0, 0.2299], ["Si", 0.6667, 0.3333, 0.2299], ["Si", 0.8333, 0.6667, 0.2299], ["Si", 0.8333, 0.1667, 0.2299], ["C", 0.1667, 0.6667, 0.2443], ["C", 0.3333, 0.0, 0.2443], ["C", 0.1667, 0.1667, 0.2443], ["C", 0.3333, 0.5, 0.2443], ["C", 0.5, 0.8333, 0.2443], ["C", 0.5, 0.3333, 0.2443], ["C", 0.6667, 0.6667, 0.2443], ["C", 0.8333, 0.0, 0.2443], ["C", 0.6667, 0.1667, 0.2443], ["C", 0.8333, 0.5, 0.2443], ["C", 0.0, 0.8333, 0.2443], ["C", 0.0, 0.3333, 0.2443], ["H", 0.1667, 0.6667, 0.2687], ["H", 0.3333, 0.0, 0.2687], ["H", 0.1667, 0.1667, 0.2687], ["H", 0.3333, 0.5, 0.2687], ["H", 0.5, 0.8333, 0.2687], ["H", 0.5, 0.3333, 0.2687], ["H", 0.6667, 0.6667, 0.2687], ["H", 0.8333, 0.0, 0.2687], ["H", 0.6667, 0.1667, 0.2687], ["H", 0.8333, 0.5, 0.2687], ["H", 0.0, 0.8333, 0.2687], ["H", 0.0, 0.3333, 0.2687], ["Si", 0.6332, 0.7816, 0.86], ["O", 0.5289, 0.3465, 0.7158], ["O", 0.0456, 0.8543, 0.8446], ["Lu", 0.5056, 0.2147, 0.8608], ["Lu", 0.908, 0.2503, 0.7097], ["Lu", 0.4885, 0.1766, 0.7484], ["Si", 0.099, 0.357, 0.8236], ["O", 0.0101, 0.9993, 0.6651], ["O", 0.3421, 0.7169, 0.9018], ["O", 0.8988, 0.0785, 0.7429], ["O", 0.648, 0.4525, 0.8425], ["O", 0.6904, 0.8954, 0.7841], ["O", 0.8299, 0.3914, 0.8643], ["O", 0.3819, 0.4556, 0.9033], ["O", 0.2695, 0.1439, 0.7334], ["O", 0.9886, 0.9219, 0.8978], ["Lu", 0.1245, 0.1816, 0.7606], ["Lu", 0.7992, 0.4062, 0.8125], ["O", 0.9968, 0.477, 0.9615], ["O", 0.3173, 0.6608, 0.9632], ["O", 0.758, 0.7662, 0.8436], ["Lu", 0.5353, 0.9585, 0.8087], ["O", 0.8339, 0.7109, 0.9596], ["Lu", 0.8793, 0.8157, 0.8051], ["O", 0.409, 0.9785, 0.7709], ["Lu", 0.6943, 0.5391, 0.7579], ["Si", 0.6736, 0.3609, 0.6999], ["O", 0.0503, 0.0283, 0.7989], ["Lu", 0.2044, 0.5248, 0.6971], ["O", 0.6938, 0.2405, 0.7187], ["Lu", 0.3805, 0.9213, 0.8909], ["O", 0.8618, 0.6165, 0.7908], ["O", 0.3643, 0.8923, 0.844], ["O", 0.7672, 0.774, 0.7428], ["Lu", 0.7839, 0.1517, 0.8661], ["O", 0.3441, 0.1078, 0.9006], ["Lu", 0.4715, 0.6883, 0.7562], ["O", 0.7741, 0.5314, 0.7118], ["O", 0.1176, 0.4413, 0.906], ["Lu", 0.1642, 0.9911, 0.6925], ["O", 0.148, 0.3216, 0.7223], ["O", 0.6791, 0.3478, 0.6638], ["Lu", 0.4902, 0.8525, 0.6883], ["O", 0.3402, 0.2327, 0.8381], ["Si", 0.7483, 0.4791, 0.8741], ["Lu", 0.1181, 0.0922, 0.8463], ["Lu", 0.4669, 0.6568, 0.9311], ["O", 0.1886, 0.3369, 0.9646], ["O", 0.621, 0.8959, 0.7282], ["Lu", 0.1682, 0.995, 0.9326], ["O", 0.8402, 0.6776, 0.6624], ["O", 0.638, 0.3164, 0.9608], ["O", 0.497, 0.0143, 0.6631], ["O", 0.0277, 0.5102, 0.6624], ["Lu", 0.0139, 0.2484, 0.9356], ["O", 0.6424, 0.8254, 0.9621], ["O", 0.3389, 0.6752, 0.6619], ["O", 0.4528, 0.5716, 0.7152], ["O", 0.6541, 0.8249, 0.6637], ["Si", 0.221, 0.3896, 0.8893], ["O", 0.6328, 0.3366, 0.778], ["Si", 0.7566, 0.9218, 0.7492], ["O", 0.6496, 0.9361, 0.8506], ["Lu", 0.8143, 0.8717, 0.9311], ["Lu", 0.667, 0.1514, 0.9374], ["O", 0.3273, 0.1696, 0.6645], ["O", 0.4999, 0.5079, 0.9624], ["O", 0.4763, 0.6597, 0.8454], ["Lu", 0.6672, 0.6657, 0.6905], ["O", 0.6206, 0.3853, 0.8979], ["O", 0.1362, 0.2156, 0.8932], ["O", 0.6454, 0.1749, 0.8275], ["Lu", 0.1481, 0.6397, 0.9324], ["Lu", 0.99, 0.6441, 0.6932], ["O", 0.3428, 0.7154, 0.7928], ["O", 0.202, 0.3489, 0.7975], ["O", 0.5239, 0.5472, 0.7814], ["O", 0.0042, 0.0232, 0.9606], ["O", 0.8351, 0.1717, 0.966], ["Si", 0.0036, 0.7975, 0.8793], ["O", 0.321, 0.1596, 0.9631], ["O", 0.8227, 0.0932, 0.9105], ["O", 0.0963, 0.8185, 0.7258], ["Lu", 0.2763, 0.6661, 0.8382], ["O", 0.1922, 0.3587, 0.6634], ["O", 0.8481, 0.1788, 0.6654], ["Lu", 0.4633, 0.333, 0.9332], ["O", 0.9801, 0.2035, 0.8375], ["O", 0.1606, 0.8275, 0.6633], ["Lu", 0.4426, 0.4577, 0.8238], ["O", 0.4944, 0.9947, 0.9613], ["O", 0.8619, 0.6401, 0.885], ["Lu", 0.3416, 0.3396, 0.6958], ["O", 0.1365, 0.7969, 0.8984], ["O", 0.2277, 0.4333, 0.852], ["O", 0.0508, 0.4768, 0.8185], ["O", 0.0103, 0.4821, 0.7206], ["O", 0.5899, 0.1078, 0.8913], ["O", 0.1654, 0.8283, 0.9612], ["Lu", 0.2212, 0.784, 0.7584], ["O", 0.3215, 0.7277, 0.7257], ["O", 0.5105, 0.4981, 0.6623], ["O", 0.6413, 0.7636, 0.8971]]}, "structure_after_r2scan": {"lattice_angstrom": [[9.228, 5.328, 0.0], [-9.228, 5.328, 0.0], [0.0, 0.0, 43.813]], "sites_fractional": [["Si", 0.0069, 0.5001, 0.625], ["Si", 0.1656, 0.83, 0.6253], ["Si", 0.0011, 0.9997, 0.6276], ["Si", 0.1702, 0.3364, 0.6261], ["Si", 0.3363, 0.6689, 0.6244], ["Si", 0.3317, 0.1647, 0.6263], ["Si", 0.4994, 0.4963, 0.6242], ["Si", 0.6659, 0.8321, 0.6247], ["Si", 0.5005, 0.0036, 0.6262], ["Si", 0.6708, 0.3349, 0.6259], ["Si", 0.8353, 0.6686, 0.6249], ["Si", 0.8366, 0.1675, 0.6283], ["C", 0.1695, 0.6673, 0.6104], ["C", 0.3323, 0.9992, 0.6118], ["C", 0.1669, 0.1675, 0.6121], ["C", 0.3355, 0.5014, 0.6107], ["C", 0.5019, 0.8367, 0.611], ["C", 0.5013, 0.3301, 0.6117], ["C", 0.6668, 0.6653, 0.6109], ["C", 0.8345, 1.0, 0.6128], ["C", 0.6698, 0.1683, 0.6125], ["C", 0.8371, 0.5011, 0.6119], ["C", 0.0012, 0.8344, 0.6113], ["C", 0.0016, 0.3318, 0.6117], ["Si", 0.1671, 0.6669, 0.5678], ["Si", 0.3329, 0.9998, 0.5684], ["Si", 0.1663, 0.1666, 0.5687], ["Si", 0.3334, 0.5001, 0.5679], ["Si", 0.5002, 0.8342, 0.568], ["Si", 0.5, 0.3321, 0.5682], ["Si", 0.6667, 0.6665, 0.5679], ["Si", 0.8339, 0.0004, 0.5689], ["Si", 0.6675, 0.1669, 0.5688], ["Si", 0.8341, 0.5, 0.5683], ["Si", 0.0002, 0.8339, 0.5682], ["Si", 1.0, 0.3325, 0.5685], ["C", 0.1667, 0.5, 0.5538], ["C", 0.3333, 0.8333, 0.5538], ["C", 0.1667, 1.0, 0.5538], ["C", 0.3333, 0.3333, 0.5538], ["C", 0.5, 0.6667, 0.5538], ["C", 0.5, 0.1667, 0.5538], ["C", 0.6667, 0.5, 0.5538], ["C", 0.8333, 0.8333, 0.5538], ["C", 0.6667, 1.0, 0.5538], ["C", 0.8333, 0.3333, 0.5538], ["C", 0.0, 0.6667, 0.5538], ["C", 0.0, 0.1667, 0.5538], ["Si", 0.1667, 0.5, 0.5105], ["Si", 0.3333, 0.8333, 0.5105], ["Si", 0.1667, 1.0, 0.5105], ["Si", 0.3333, 0.3333, 0.5105], ["Si", 0.5, 0.6667, 0.5105], ["Si", 0.5, 0.1667, 0.5105], ["Si", 0.6667, 0.5, 0.5105], ["Si", 0.8333, 0.8333, 0.5105], ["Si", 0.6667, 1.0, 0.5105], ["Si", 0.8333, 0.3333, 0.5105], ["Si", 0.0, 0.6667, 0.5105], ["Si", 0.0, 0.1667, 0.5105], ["C", 0.1667, 0.6667, 0.4962], ["C", 0.3333, 0.0, 0.4962], ["C", 0.1667, 0.1667, 0.4962], ["C", 0.3333, 0.5, 0.4962], ["C", 0.5, 0.8333, 0.4962], ["C", 0.5, 0.3333, 0.4962], ["C", 0.6667, 0.6667, 0.4962], ["C", 0.8333, 0.0, 0.4962], ["C", 0.6667, 0.1667, 0.4962], ["C", 0.8333, 0.5, 0.4962], ["C", 0.0, 0.8333, 0.4962], ["C", 0.0, 0.3333, 0.4962], ["Si", 0.1667, 0.6667, 0.4531], ["Si", 0.3333, 0.0, 0.4531], ["Si", 0.1667, 0.1667, 0.4531], ["Si", 0.3333, 0.5, 0.4531], ["Si", 0.5, 0.8333, 0.4531], ["Si", 0.5, 0.3333, 0.4531], ["Si", 0.6667, 0.6667, 0.4531], ["Si", 0.8333, 0.0, 0.4531], ["Si", 0.6667, 0.1667, 0.4531], ["Si", 0.8333, 0.5, 0.4531], ["Si", 0.0, 0.8333, 0.4531], ["Si", 0.0, 0.3333, 0.4531], ["C", 1.0, 0.5, 0.4388], ["C", 0.1667, 0.8333, 0.4388], ["C", 0.0, 0.0, 0.4388], ["C", 0.1667, 0.3333, 0.4388], ["C", 0.3333, 0.6667, 0.4388], ["C", 0.3333, 0.1667, 0.4388], ["C", 0.5, 0.5, 0.4388], ["C", 0.6667, 0.8333, 0.4388], ["C", 0.5, 1.0, 0.4388], ["C", 0.6667, 0.3333, 0.4388], ["C", 0.8333, 0.6667, 0.4388], ["C", 0.8333, 0.1667, 0.4388], ["Si", 1.0, 0.5, 0.3956], ["Si", 0.1667, 0.8333, 0.3956], ["Si", 0.0, 0.0, 0.3956], ["Si", 0.1667, 0.3333, 0.3956], ["Si", 0.3333, 0.6667, 0.3956], ["Si", 0.3333, 0.1667, 0.3956], ["Si", 0.5, 0.5, 0.3956], ["Si", 0.6667, 0.8333, 0.3956], ["Si", 0.5, 1.0, 0.3956], ["Si", 0.6667, 0.3333, 0.3956], ["Si", 0.8333, 0.6667, 0.3956], ["Si", 0.8333, 0.1667, 0.3956], ["C", 0.1667, 0.6667, 0.3812], ["C", 0.3333, 0.0, 0.3812], ["C", 0.1667, 0.1667, 0.3812], ["C", 0.3333, 0.5, 0.3812], ["C", 0.5, 0.8333, 0.3812], ["C", 0.5, 0.3333, 0.3812], ["C", 0.6667, 0.6667, 0.3812], ["C", 0.8333, 0.0, 0.3812], ["C", 0.6667, 0.1667, 0.3812], ["C", 0.8333, 0.5, 0.3812], ["C", 0.0, 0.8333, 0.3812], ["C", 0.0, 0.3333, 0.3812], ["H", 0.1667, 0.6667, 0.3568], ["H", 0.3333, 0.0, 0.3568], ["H", 0.1667, 0.1667, 0.3568], ["H", 0.3333, 0.5, 0.3568], ["H", 0.5, 0.8333, 0.3568], ["H", 0.5, 0.3333, 0.3568], ["H", 0.6667, 0.6667, 0.3568], ["H", 0.8333, 0.0, 0.3568], ["H", 0.6667, 0.1667, 0.3568], ["H", 0.8333, 0.5, 0.3568], ["H", 0.0, 0.8333, 0.3568], ["H", 0.0, 0.3333, 0.3568], ["Si", 0.9938, 0.4935, 0.9992], ["Si", 0.165, 0.8293, 0.9995], ["Si", 0.9999, 0.0031, 0.9993], ["Si", 0.1707, 0.3357, 0.0013], ["Si", 0.3291, 0.6641, 0.0008], ["Si", 0.3288, 0.1636, 0.0008], ["Si", 0.4994, 0.5016, 0.0005], ["Si", 0.6592, 0.8299, 0.9993], ["Si", 0.4965, 0.9972, 0.9987], ["Si", 0.6616, 0.3318, 0.999], ["Si", 0.832, 0.6735, 0.9962], ["Si", 0.833, 0.1677, 0.0024], ["C", 0.1617, 0.6627, 0.014], ["C", 0.3312, 0.9977, 0.0137], ["C", 0.1646, 0.1655, 0.0148], ["C", 0.3348, 0.5021, 0.0152], ["C", 0.4961, 0.8324, 0.014], ["C", 0.4964, 0.3321, 0.0138], ["C", 0.6659, 0.6676, 0.0137], ["C", 0.83, 0.9969, 0.0135], ["C", 0.6635, 0.166, 0.014], ["C", 0.8293, 0.5017, 0.0119], ["C", 0.0002, 0.8353, 0.0127], ["C", 0.0006, 0.333, 0.0152], ["Si", 0.1655, 0.6657, 0.0573], ["Si", 0.333, 0.9993, 0.0572], ["Si", 0.1659, 0.1659, 0.0577], ["Si", 0.3338, 0.5006, 0.0578], ["Si", 0.4994, 0.8332, 0.0573], ["Si", 0.4995, 0.3332, 0.0573], ["Si", 0.6668, 0.6669, 0.057], ["Si", 0.8328, 0.9987, 0.0572], ["Si", 0.6656, 0.1666, 0.0573], ["Si", 0.8324, 0.5007, 0.0563], ["Si", 0.9999, 0.8336, 0.0567], ["Si", 0.0004, 0.3337, 0.0578], ["C", 0.1667, 0.5, 0.0717], ["C", 0.3333, 0.8333, 0.0717], ["C", 0.1667, 1.0, 0.0717], ["C", 0.3333, 0.3333, 0.0717], ["C", 0.5, 0.6667, 0.0717], ["C", 0.5, 0.1667, 0.0717], ["C", 0.6667, 0.5, 0.0717], ["C", 0.8333, 0.8333, 0.0717], ["C", 0.6667, 1.0, 0.0717], ["C", 0.8333, 0.3333, 0.0717], ["C", 0.0, 0.6667, 0.0717], ["C", 0.0, 0.1667, 0.0717], ["Si", 0.1667, 0.5, 0.1149], ["Si", 0.3333, 0.8333, 0.1149], ["Si", 0.1667, 1.0, 0.1149], ["Si", 0.3333, 0.3333, 0.1149], ["Si", 0.5, 0.6667, 0.1149], ["Si", 0.5, 0.1667, 0.1149], ["Si", 0.6667, 0.5, 0.1149], ["Si", 0.8333, 0.8333, 0.1149], ["Si", 0.6667, 1.0, 0.1149], ["Si", 0.8333, 0.3333, 0.1149], ["Si", 0.0, 0.6667, 0.1149], ["Si", 0.0, 0.1667, 0.1149], ["C", 0.1667, 0.6667, 0.1293], ["C", 0.3333, 0.0, 0.1293], ["C", 0.1667, 0.1667, 0.1293], ["C", 0.3333, 0.5, 0.1293], ["C", 0.5, 0.8333, 0.1293], ["C", 0.5, 0.3333, 0.1293], ["C", 0.6667, 0.6667, 0.1293], ["C", 0.8333, 0.0, 0.1293], ["C", 0.6667, 0.1667, 0.1293], ["C", 0.8333, 0.5, 0.1293], ["C", 0.0, 0.8333, 0.1293], ["C", 0.0, 0.3333, 0.1293], ["Si", 0.1667, 0.6667, 0.1724], ["Si", 0.3333, 0.0, 0.1724], ["Si", 0.1667, 0.1667, 0.1724], ["Si", 0.3333, 0.5, 0.1724], ["Si", 0.5, 0.8333, 0.1724], ["Si", 0.5, 0.3333, 0.1724], ["Si", 0.6667, 0.6667, 0.1724], ["Si", 0.8333, 0.0, 0.1724], ["Si", 0.6667, 0.1667, 0.1724], ["Si", 0.8333, 0.5, 0.1724], ["Si", 0.0, 0.8333, 0.1724], ["Si", 0.0, 0.3333, 0.1724], ["C", 1.0, 0.5, 0.1867], ["C", 0.1667, 0.8333, 0.1867], ["C", 0.0, 0.0, 0.1867], ["C", 0.1667, 0.3333, 0.1867], ["C", 0.3333, 0.6667, 0.1867], ["C", 0.3333, 0.1667, 0.1867], ["C", 0.5, 0.5, 0.1867], ["C", 0.6667, 0.8333, 0.1867], ["C", 0.5, 1.0, 0.1867], ["C", 0.6667, 0.3333, 0.1867], ["C", 0.8333, 0.6667, 0.1867], ["C", 0.8333, 0.1667, 0.1867], ["Si", 1.0, 0.5, 0.2299], ["Si", 0.1667, 0.8333, 0.2299], ["Si", 0.0, 0.0, 0.2299], ["Si", 0.1667, 0.3333, 0.2299], ["Si", 0.3333, 0.6667, 0.2299], ["Si", 0.3333, 0.1667, 0.2299], ["Si", 0.5, 0.5, 0.2299], ["Si", 0.6667, 0.8333, 0.2299], ["Si", 0.5, 1.0, 0.2299], ["Si", 0.6667, 0.3333, 0.2299], ["Si", 0.8333, 0.6667, 0.2299], ["Si", 0.8333, 0.1667, 0.2299], ["C", 0.1667, 0.6667, 0.2443], ["C", 0.3333, 0.0, 0.2443], ["C", 0.1667, 0.1667, 0.2443], ["C", 0.3333, 0.5, 0.2443], ["C", 0.5, 0.8333, 0.2443], ["C", 0.5, 0.3333, 0.2443], ["C", 0.6667, 0.6667, 0.2443], ["C", 0.8333, 0.0, 0.2443], ["C", 0.6667, 0.1667, 0.2443], ["C", 0.8333, 0.5, 0.2443], ["C", 0.0, 0.8333, 0.2443], ["C", 0.0, 0.3333, 0.2443], ["H", 0.1667, 0.6667, 0.2687], ["H", 0.3333, 0.0, 0.2687], ["H", 0.1667, 0.1667, 0.2687], ["H", 0.3333, 0.5, 0.2687], ["H", 0.5, 0.8333, 0.2687], ["H", 0.5, 0.3333, 0.2687], ["H", 0.6667, 0.6667, 0.2687], ["H", 0.8333, 0.0, 0.2687], ["H", 0.6667, 0.1667, 0.2687], ["H", 0.8333, 0.5, 0.2687], ["H", 0.0, 0.8333, 0.2687], ["H", 0.0, 0.3333, 0.2687], ["Si", 0.6375, 0.7641, 0.8578], ["O", 0.5133, 0.319, 0.7131], ["O", 0.0623, 0.8376, 0.8473], ["Lu", 0.5089, 0.1973, 0.8615], ["Lu", 0.907, 0.2422, 0.7098], ["Lu", 0.4832, 0.1743, 0.7501], ["Si", 0.1037, 0.3354, 0.8253], ["O", 0.0088, 0.9955, 0.665], ["O", 0.34, 0.6937, 0.9001], ["O", 0.8841, 0.0656, 0.7454], ["O", 0.6557, 0.4374, 0.8435], ["O", 0.6361, 0.8837, 0.7771], ["O", 0.8329, 0.3697, 0.8658], ["O", 0.3882, 0.4455, 0.9041], ["O", 0.2613, 0.1329, 0.734], ["O", 0.9912, 0.9067, 0.8978], ["Lu", 0.1155, 0.1645, 0.7616], ["Lu", 0.8053, 0.3876, 0.8137], ["O", 0.9899, 0.4784, 0.9622], ["O", 0.3233, 0.6587, 0.9631], ["O", 0.7621, 0.7499, 0.8405], ["Lu", 0.5192, 0.9444, 0.8081], ["O", 0.8347, 0.7057, 0.9596], ["Lu", 0.9172, 0.8018, 0.8075], ["O", 0.3949, 0.9714, 0.7711], ["Lu", 0.7207, 0.5452, 0.7608], ["Si", 0.6659, 0.3474, 0.7], ["O", 0.0709, 0.0217, 0.8017], ["Lu", 0.2032, 0.5201, 0.6965], ["O", 0.6912, 0.2311, 0.7197], ["Lu", 0.3804, 0.9014, 0.8917], ["O", 0.8936, 0.5999, 0.792], ["O", 0.3605, 0.8724, 0.8451], ["O", 0.8172, 0.7924, 0.7627], ["Lu", 0.7837, 0.1272, 0.8658], ["O", 0.3396, 0.0867, 0.8989], ["Lu", 0.4579, 0.6646, 0.7568], ["O", 0.7603, 0.52, 0.7131], ["O", 0.1174, 0.4223, 0.9071], ["Lu", 0.1606, 0.9813, 0.6915], ["O", 0.1346, 0.3056, 0.723], ["O", 0.684, 0.3459, 0.664], ["Lu", 0.4977, 0.8474, 0.6889], ["O", 0.3487, 0.2211, 0.8386], ["Si", 0.7528, 0.4592, 0.8753], ["Lu", 0.132, 0.0773, 0.8499], ["Lu", 0.4712, 0.6493, 0.931], ["O", 0.1863, 0.3388, 0.9648], ["O", 0.6495, 0.8171, 0.7231], ["Lu", 0.1721, 0.986, 0.9332], ["O", 0.8312, 0.6694, 0.6626], ["O", 0.6406, 0.3149, 0.9612], ["O", 0.4965, 0.0045, 0.6635], ["O", 0.0281, 0.5074, 0.6621], ["Lu", 0.0156, 0.224, 0.9358], ["O", 0.6437, 0.8213, 0.9613], ["O", 0.3418, 0.6767, 0.6621], ["O", 0.4278, 0.5448, 0.7148], ["O", 0.6496, 0.8151, 0.6624], ["Si", 0.2258, 0.3763, 0.8908], ["O", 0.6367, 0.3341, 0.7794], ["Si", 0.757, 0.9, 0.7522], ["O", 0.65, 0.9167, 0.8479], ["Lu", 0.8147, 0.8618, 0.9306], ["Lu", 0.6703, 0.1526, 0.9368], ["O", 0.3215, 0.1592, 0.6641], ["O", 0.5008, 0.5031, 0.9626], ["O", 0.4792, 0.6392, 0.844], ["Lu", 0.6488, 0.6482, 0.6891], ["O", 0.6257, 0.3639, 0.8993], ["O", 0.1461, 0.2017, 0.8951], ["O", 0.6455, 0.1587, 0.8274], ["Lu", 0.1489, 0.6234, 0.9335], ["Lu", 0.9788, 0.6333, 0.6921], ["O", 0.3287, 0.6981, 0.793], ["O", 0.2071, 0.3353, 0.798], ["O", 0.53, 0.5336, 0.7798], ["O", 0.0055, 0.0187, 0.96], ["O", 0.8375, 0.1723, 0.9652], ["Si", 0.0085, 0.7796, 0.8813], ["O", 0.3206, 0.1567, 0.9628], ["O", 0.8234, 0.0729, 0.9102], ["O", 0.0878, 0.8045, 0.7251], ["Lu", 0.2767, 0.6462, 0.8393], ["O", 0.1864, 0.3538, 0.6634], ["O", 0.8436, 0.1721, 0.6655], ["Lu", 0.4693, 0.3293, 0.9345], ["O", 0.9875, 0.1808, 0.8394], ["O", 0.1534, 0.818, 0.663], ["Lu", 0.4527, 0.4421, 0.8225], ["O", 0.4992, 0.9974, 0.961], ["O", 0.8653, 0.622, 0.8854], ["Lu", 0.3271, 0.3235, 0.6961], ["O", 0.1378, 0.7787, 0.901], ["O", 0.2318, 0.4142, 0.8533], ["O", 0.0484, 0.4495, 0.8202], ["O", 0.0088, 0.4779, 0.7202], ["O", 0.5902, 0.0857, 0.8911], ["O", 0.1684, 0.8219, 0.9616], ["Lu", 0.2129, 0.7707, 0.7579], ["O", 0.3309, 0.7308, 0.7258], ["O", 0.4978, 0.4851, 0.6616], ["O", 0.6458, 0.7496, 0.8952]]}, "definitions": "The barrier for holes is the channel's valence edge less the insulator's, and that for electrons is the insulator's conduction edge less the channel's. By our own rule, the glass's valence edge passes over one filled level for every 20 anions, which in oxides usually puts it 0.2 to 0.7 eV under the highest, and with nitrogen can put it further. Its conduction edge passes over up to as many empty levels that are spread over fewer than ten atoms.", "run_times": ["r²SCAN and HSE06 on the channel's crystal (8 atoms): 8 s on 16 vCPUs (Intel Xeon).", "melt, quench and vibrations of the glass with PET-MAD, 6 runs (104 atoms): 1,004 to 2,505 s each on 4 vCPUs (AMD EPYC, Intel Xeon).", "r²SCAN relaxation of the glass in the DFT code, 6 runs (104 atoms): 158 to 762 s each on 16 vCPUs (AMD EPYC, Intel Xeon).", "levels of the glass in the DFT code, once with HSE06 and twice with dielectric-dependent PBE0, 6 runs (104 atoms): 435 to 1,070 s each on 16 vCPUs (AMD EPYC, Intel Xeon).", "melt and quench of the insulator on the channel with PET-MAD, 10 runs (271 atoms): 732 to 2,249 s each on 16 vCPUs (AMD EPYC, Intel Xeon).", "r²SCAN relaxation of the stack in the DFT code, 10 runs (367 atoms): 193 to 466 s each on 16 vCPUs (AMD EPYC, Intel Xeon)."]}